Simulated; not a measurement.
{"formula": "C10H9NO", "space_group": "P2_1", "property": "refractive index and optical absorption", "method": {"name": "r²SCAN+rVV10 by independent particles, moved to HSE06's gap, without excitons, local fields, phonons or spin–orbit coupling", "program": "dft", "known_error": "In our tests on three crystals of molecules or rare-gas atoms the refractive index was 6 to 9% too high, partly because their relaxed cells are denser than the measured ones."}, "notes": ["Local fields, which are strong in a molecule or a molecular ion, would lower the index most along its bonds, and can halve the birefringence, though they hardly changed a carbonate's.", "The onsets rest on HSE06's gap, which is too narrow in such crystals, and leave out excitons, which lower a real edge and so take back much of that error, or reverse it. In our two tests, that gap lay 0.3 and 0.4 eV above the measured edge of absorption.", "Coordinates of k are in the reciprocal axes of the conventional cell.", "The remaining notes are on the crystal's structure and ground state.", "In a crystal of molecules, the gap in r²SCAN+rVV10 was typically 35 to 45% narrower than by G₀W₀ in our tests."], "values": {"refractive_index_at_long_wavelengths": 1.76, "electronic_permittivity": 3.12, "refractive_index_at_589_nm": 1.81, "refractive_index_at_589_nm_by_polarisation": {"along a": 1.63, "along b": 1.85, "perpendicular to the ab plane": 1.94}, "birefringence_at_long_wavelengths": 0.273, "birefringence_at_589_nm": 0.318, "abbe_number": 22, "onset_of_direct_absorption_at_1_per_μm_eV": 4.27, "onset_above_band_gap_eV": 0.0, "onset_of_direct_absorption_at_10_per_μm_eV": 4.33, "direct_absorption_at_589_nm_per_μm": 0, "efficiency_of_an_ideal_solar_cell_0.5_μm_thick_by_direct_absorption_percent": 0.0}, "structure": {"cell": {"a": 7.089, "b": 5.411, "c": 10.179, "beta": 99.35}, "sites": [["C", "2a", 0.146, 0.0155, 0.3722], ["C", "2a", 0.1756, 0.0151, 0.5104], ["C", "2a", 0.2084, 0.8177, 0.3033], ["C", "2a", 0.2221, 0.2042, 0.0208], ["C", "2a", 0.2492, 0.0319, 0.8022], ["C", "2a", 0.2705, 0.8171, 0.5809], ["C", "2a", 0.2973, 0, 0.9529], ["C", "2a", 0.3013, 0.619, 0.3728], ["C", "2a", 0.3074, 0.8097, 0.7288], ["C", "2a", 0.3336, 0.6194, 0.5108], ["H", "2a", 0.0753, 0.1702, 0.3174], ["H", "2a", 0.095, 0.059, 0.7731], ["H", "2a", 0.1244, 0.1696, 0.5624], ["H", "2a", 0.1831, 0.8155, 0.1956], ["H", "2a", 0.2361, 0.8273, 0.9828], ["H", "2a", 0.3167, 0.1987, 0.77], ["H", "2a", 0.3462, 0.4638, 0.3182], ["H", "2a", 0.4085, 0.4682, 0.5664], ["H", "2a", 0.4517, 0.9923, 0.9865], ["O", "2a", 0.3815, 0.6299, 0.789], ["N", "2a", 0.1621, 0.3699, 0.0725]], "relaxed_in": "r²SCAN+rVV10", "starting_structure": "a measured one from the Crystallography Open Database"}, "ground_state": {"method": "r²SCAN+rVV10", "program": "dft", "energy_above_hull_meV_per_atom": 208, "magnetic_order": "none"}, "notes_on_the_results": {"notes": ["Every transition is moved up by 0.76 eV, which makes the least direct gap 4.27 eV, as in HSE06. That is also its band gap.", "The transition across r²SCAN+rVV10's least direct gap, at a point near k = (0, 0.41, 0.3), is weak: its Kane energy 2|p|²/m is 0.18 eV, as a mean over polarisations. The first transition at that point whose mean Kane energy is 1 eV or more lies 0.56 eV higher. But absorption is strong just above that gap, so the transition across the least direct gap doesn't describe the edge.", "Up to 11 eV, the mean ε₂, smoothed by 0.1 eV, has peaks of 4.9 at 4.9 eV, 4.1 at 6.2 eV, 1.9 at 7.2 eV and 2.6 at 9.2 eV.", "The remaining notes are on the crystal's structure and ground state.", "Its volume ends 9% smaller than in the measured structure from which it began. The calculation leaves out thermal and zero-point expansion."]}, "run_times": {"this_property": ["HSE06 single point with band energies (42 atoms, 18 k-points, bands at 7 k-points): 24 s on 16 vCPUs (AMD EPYC).", "r²SCAN+rVV10 single point with independent-particle optics (42 atoms, 48 k-points, 157 bands, k·p interpolation between the k-points): 36 s on 16 vCPUs (AMD EPYC).", "r²SCAN+rVV10 single point with independent-particle optics (42 atoms, 48 k-points, 1 k-point for the optics, 62 empty bands): 30 s on 16 vCPUs (AMD EPYC).", "Together these used 24 vCPU-minutes."]}}